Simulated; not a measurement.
{"material": "amorphous C₄₀Si₃₆N₂₄ at 2.122 g/cm³", "family": "covalent amorphous films", "design": {"base": "C", "second": "N", "second_percent": 24, "third": "Si", "third_percent": 36, "fourth": null, "fourth_percent": 0, "packing": 73}, "nominal_atomic_percent": {"C": 40.0, "N": 24.0, "Si": 36.0}, "method": "One cell of this glass, which learned potentials quenched from the melt and DFT then relaxed. One cell's values scatter about the glass's. Springs hindered gas molecules from forming while it was hot, and where there is Si they also hinder any O from bonding to C or H. The density is an input. So fast a quench leaves far more dangling bonds than a real film has, and the composition may really crystallise or unmix. VASP then calculated the cells in r²SCAN+rVV10 at one k-point, without spin. A cell counts as relaxed if no force is over 0.15 eV/Å. A learned potential proposes how the ions follow a strain or a field, and directions in which it slides are pinned. That can leave one cell's modulus a fifth too high. The moduli are Voigt's averages, an upper bound. Neighbours are counted within 0.4 Å of the sum of their covalent radii but not across four-membered rings, and their means are over the atoms other than hydrogen. The mean bond length averages each kind of bond's median, and leaves out bonds to hydrogen. The formation energy is from the elements' crystals and molecules, whose runs had their own cutoff and k-meshes, with no correction. The electrons' responses are plain r²SCAN's. The spectrum is of independent electrons on a finer mesh, with the empty bands raised by HSE06's shift. The index is at 633 nm, from ε∞ in a finite field, with that spectrum's dispersion. A defect's absorption can pull a cell's index below √ε∞.", "check_against_measurements": {"summary": "Against measurements on deposited films, at their measured densities, this method's mean error, and its root-mean-square error in a change, were: Young's modulus 15% high and 31% (9 cases, and 4 with no value); index 31% high and 76% (10 cases, and 7 with no value); dielectric constant κ 4% low and 23% (13 cases, and 1 with no value). Over amorphous materials of all sorts, they were 1% high and 2% for 50 bond lengths, and 1% high and 13% for 53 coordination numbers. The index did no better than predicting no change. No formation energy or thermal conductivity was compared.", "properties": {"Young's modulus": {"bar": "missed, with an error in a change of 31%, against a bar of 22% and 143% for predicting no change", "least_change_taken_as_resolved": "37%"}, "dielectric constant κ": {"bar": "missed, with an error in a change of 23%, against a bar of 15% and 40% for predicting no change", "least_change_taken_as_resolved": "27%"}, "mean bond length": {"bar": "missed, with an error in a change of 2.7% among films, against a bar of 2% and 22% for predicting no change", "least_change_taken_as_resolved": "4%"}, "mean coordination number": {"bar": "missed, with an error in a change of 13% (15% among films), against a bar of 10% and 69% for predicting no change", "least_change_taken_as_resolved": "17%"}}, "failed": {"refractive index": "an error in a change of 76%, against a bar of 3.5% and 18% for predicting no change"}}, "atoms_in_the_cell": {"C": 40, "N": 24, "Si": 36}, "density_g_per_cm3": 2.122, "youngs_modulus_gpa": 135.175, "mean_coordination": 3.2, "mean_bond_length_angstrom": 1.763, "formation_energy_ev_per_atom": 0.051, "pressure_gpa": -4.671, "bulk_modulus_gpa": 84.431, "shear_modulus_gpa": 54.808, "hse06_gap_between_levels_at_gamma_ev": 0.152, "failures": ["It gave no response to a field. Its gap in r²SCAN is under 0.25 eV, which is too narrow for a finite field."], "structure_from_the_learned_potential": {"cubic_cell_side_angstrom": 11.267, "positions_angstrom": {"C": [[2.951, 6.738, 0.672], [0.114, 8.905, 5.683], [1.75, 4.035, 5.706], [3.579, 2.608, 2.565], [8.445, 5.945, 8.14], [10.336, 9.287, 5.156], [3.588, 4.454, 10.122], [5.309, 8.32, 2.015], [2.933, 6.441, 2.05], [0.536, 3.464, 5.465], [0.607, 1.125, 11.178], [5.604, 3.702, 0.767], [6.728, 9.173, 6.132], [3.577, 3.626, 8.904], [10.666, 1.721, 7.748], [2.928, 4.079, 7.751], [5.981, 5.346, 4.797], [7.108, 6.29, 8.781], [2.746, 3.364, 6.573], [8.844, 7.193, 2.887], [6.281, 2.318, 3.148], [10.318, 6.193, 0.135], [9.311, 6.466, 3.931], [7.331, 10.178, 5.49], [3.46, 1.542, 3.468], [6.547, 5.568, 5.961], [2.684, 2.875, 1.484], [3.933, 7.894, 4.367], [6.527, 1.072, 3.118], [10.032, 6.233, 10.104], [1.528, 0.314, 10.598], [8.311, 8.492, 3.038], [9.444, 5.678, 4.912], [2.775, 9.815, 3.027], [9.5, 6.11, 8.958], [6.005, 8.446, 6.958], [10.759, 1.559, 9.017], [10.682, 1.456, 10.333], [5.402, 5.223, 3.613], [2.871, 7.624, 5.121]], "N": [[7.879, 0.56, 9.938], [10.119, 1.25, 5.392], [7.405, 10.361, 1.035], [9.138, 11.245, 3.243], [7.685, 7.544, 0.411], [10.956, 3.493, 1.129], [1.532, 6.649, 6.935], [3.461, 0.912, 8.081], [5.205, 7.271, 10.462], [8.978, 3.588, 6.2], [4.338, 6.278, 8.113], [1.805, 10.405, 3.332], [4.925, 0.807, 5.785], [6.735, 9.294, 9.652], [7.906, 2.97, 10.008], [2.318, 10.842, 10.081], [6.505, 5.199, 9.713], [8.664, 1.769, 1.193], [8.286, 4.638, 1.071], [1.801, 0.889, 5.644], [7.54, 1.446, 7.289], [2.32, 9.478, 7.562], [0.495, 1.482, 3.022], [9.508, 3.026, 3.441]], "Si": [[2.16, 5.676, 10.549], [4.345, 1.951, 9.218], [9.31, 3.348, 1.745], [2.57, 5.924, 8.087], [7.978, 0.432, 2.076], [5.829, 6.655, 7.335], [0.387, 5.067, 0.798], [1.902, 5.957, 5.31], [7.147, 8.684, 1.65], [3.982, 3.178, 0.14], [1.473, 5.75, 2.858], [10.121, 1.37, 3.687], [6.416, 0.212, 6.655], [7.079, 4.14, 11.043], [4.916, 0.599, 4.064], [8.754, 6.351, 1.133], [5.247, 3.671, 2.522], [1.743, 8.383, 6.484], [6.865, 7.606, 10.132], [4.528, 9.403, 3.405], [0.904, 2.212, 1.416], [4.863, 5.729, 9.686], [9.1, 1.947, 6.691], [1.841, 0.85, 3.897], [3.184, 10.48, 8.509], [8.794, 9.828, 4.289], [8.879, 1.727, 10.749], [8.331, 5.185, 6.403], [4.364, 7.794, 0.509], [7.345, 10.467, 10.63], [4.505, 6.763, 3.043], [3.306, 1.481, 6.449], [6.984, 1.818, 8.972], [10.068, 3.908, 4.865], [0.35, 1.73, 6.164], [5.589, 9.801, 8.253]]}}, "structure_relaxed_by_dft": {"cubic_cell_side_angstrom": 11.267, "positions_angstrom": {"C": [[2.975, 6.712, 0.745], [0.142, 8.926, 5.656], [1.804, 4.022, 5.663], [3.596, 2.55, 2.512], [8.417, 5.909, 8.129], [10.368, 9.329, 5.131], [3.613, 4.45, 10.124], [5.324, 8.36, 2.024], [2.854, 6.538, 2.153], [0.58, 3.461, 5.422], [0.619, 1.082, 11.176], [5.609, 3.715, 0.77], [6.711, 9.212, 6.175], [3.586, 3.62, 8.871], [10.682, 1.732, 7.744], [2.94, 4.086, 7.734], [5.929, 5.337, 4.777], [7.087, 6.306, 8.776], [2.794, 3.363, 6.543], [8.794, 7.15, 2.907], [6.267, 2.341, 3.144], [10.291, 6.142, 0.154], [9.285, 6.43, 3.92], [7.306, 10.172, 5.454], [3.468, 1.539, 3.487], [6.494, 5.536, 5.952], [2.716, 2.814, 1.44], [4.05, 7.942, 4.45], [6.511, 1.089, 3.082], [9.98, 6.146, 10.132], [1.509, 0.229, 10.609], [8.364, 8.521, 3.01], [9.486, 5.68, 4.946], [2.796, 9.805, 2.997], [9.446, 6.012, 8.981], [6.02, 8.438, 6.988], [10.779, 1.614, 9.019], [10.694, 1.484, 10.328], [5.336, 5.224, 3.596], [2.944, 7.589, 5.12]], "N": [[7.875, 0.569, 9.931], [10.147, 1.237, 5.385], [7.406, 10.381, 1.039], [9.104, 0.018, 3.246], [7.674, 7.549, 0.404], [10.995, 3.507, 1.163], [1.53, 6.657, 6.912], [3.46, 0.89, 8.083], [5.185, 7.272, 10.474], [8.992, 3.552, 6.188], [4.3, 6.298, 8.135], [1.847, 10.384, 3.385], [4.932, 0.809, 5.787], [6.716, 9.311, 9.669], [7.901, 2.974, 9.976], [2.252, 10.695, 10.082], [6.505, 5.198, 9.69], [8.688, 1.781, 1.174], [8.29, 4.619, 1.054], [1.811, 0.895, 5.655], [7.542, 1.399, 7.278], [2.356, 9.471, 7.521], [0.49, 1.45, 3.003], [9.519, 3.038, 3.439]], "Si": [[2.176, 5.668, 10.606], [4.324, 1.952, 9.218], [9.329, 3.352, 1.745], [2.536, 5.913, 8.102], [7.964, 0.462, 2.06], [5.774, 6.644, 7.326], [0.414, 5.089, 0.861], [1.935, 5.949, 5.301], [7.164, 8.697, 1.667], [3.996, 3.158, 0.113], [1.287, 6.058, 2.937], [10.12, 1.379, 3.684], [6.399, 0.196, 6.631], [7.084, 4.144, 11.016], [4.916, 0.596, 4.061], [8.708, 6.341, 1.148], [5.21, 3.67, 2.518], [1.758, 8.383, 6.453], [6.846, 7.62, 10.135], [4.578, 9.432, 3.434], [0.918, 2.199, 1.405], [4.861, 5.736, 9.702], [9.117, 1.905, 6.673], [1.838, 0.863, 3.902], [3.166, 10.471, 8.513], [8.814, 9.838, 4.264], [8.895, 1.748, 10.727], [8.308, 5.145, 6.367], [4.342, 7.824, 0.522], [7.348, 10.481, 10.639], [4.509, 6.824, 3.064], [3.337, 1.488, 6.438], [6.983, 1.807, 8.958], [10.113, 3.94, 4.858], [0.364, 1.751, 6.167], [5.614, 9.789, 8.278]]}}, "run_times": ["melt and quenches on learned NEPs in LAMMPS, and an anneal on PET-MAD-S 1.6, 6 runs (100 atoms): 2,132 to 2,225 s each on 4 vCPUs (Intel Xeon).", "r²SCAN+rVV10 relaxation in VASP, 6 runs (100 atoms): 353 to 634 s each on 16 vCPUs (AMD EPYC, Intel Xeon).", "r²SCAN response to a field in VASP, with no result, 2 runs: 62 to 67 s each on 16 vCPUs (AMD EPYC, Intel Xeon).", "r²SCAN+rVV10 elastic constants in VASP, 6 runs (100 atoms): 565 to 1,620 s each on 16 vCPUs (AMD EPYC, Intel Xeon).", "HSE06 levels in VASP, 4 runs (100 atoms): 88 to 743 s each on 16 vCPUs (AMD EPYC, Intel Xeon).", "r²SCAN optical spectrum in VASP, 4 runs (100 atoms): 388 to 779 s each on 16 vCPUs (AMD EPYC, Intel Xeon).", "r²SCAN response to a field in VASP, 2 runs (100 atoms): 1,414 to 2,354 s each on 16 vCPUs (AMD EPYC, Intel Xeon).", "r²SCAN response to a field in VASP (again, by damped steps, as the Born charges had missed their sum rule), 2 runs (100 atoms): 3,160 to 9,554 s each on 16 vCPUs (AMD EPYC, Intel Xeon).", "r²SCAN+rVV10 force constants in VASP, 2 runs (100 atoms): 374 to 510 s each on 16 vCPUs (AMD EPYC, Intel Xeon)."]}